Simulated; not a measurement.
{"formula": "Sr2IrSbN", "space_group": "P4/mmm", "property": "optical response and colour of a metal", "method": {"name": "r²SCAN+rVV10", "program": "dft", "known_error": "In our tests on 21 metals, its reflectance near 633 nm missed the measured one by 4 percentage points in the median, but by 19 to 28 in copper, TiN and AuAl₂, and in an earlier test by 38 in VN."}, "notes": ["The spectrum is that of independent particles, without local fields or spin–orbit coupling. The free electrons' damping isn't calculated, but taken as 0.1 eV. The transitions between bands are smeared by 0.1 eV, and their lifetimes, which would smooth peaks and dips, are left out.", "The lowest plasmon is taken as the first energy at which ε₁ rises through zero with an ε₂ under 2, or under 5 if that zero is sharp. The strongest peak of energy loss can lie far higher. Over 8 eV ε₁ often grazes zero, so the plasmon can be many eV wide, and another zero could have counted. Its energy hasn't been tested against measurement."], "caution": "Some of these results are doubtful; see the notes after them.", "values": {"unscreened_plasma_energy_of_free_electrons_eV": 4.95, "least_unscreened_plasma_energy_over_polarisations_eV": 2.07, "polarisation_of_plasmon_and_onset": "along c", "lowest_plasmon_eV": 12.12, "interband_onset_eV": null, "reflectance_percent": {"450 nm": 40, "550 nm": 47, "633 nm": 49, "650 nm": 50}, "permittivity_at_633_nm": {"ε1": -1.2, "ε2": 5.6}, "interband_ε2": {"0.5 eV": 23, "0.75 eV": 22, "1 eV": 10, "1.25 eV": 7.1, "1.5 eV": 6.0, "2 eV": 5.2, "3 eV": 8.1, "5 eV": 5.6}, "plasmonic_quality_−ε1/ε2_at_633_nm": 0.22, "colour_CIELAB": {"L*": 74, "a*": 0, "b*": 8, "C*": 8}, "sunlight_absorbed_by_an_opaque_piece_percent": 50, "daylight_through_a_10_nm_film_percent": 48, "width_of_hyperbolic_range_eV": 0.56, "absorption_of_a_small_sphere_in_water_um2_per_um3": {"400 to 700 nm": 21, "700 to 1350 nm": 6.5}, "mean_interband_ε2_from_800_to_2500_nm": 13}, "structure": {"cell": {"a": 5.707, "c": 3.702}, "sites": [["Sr", "2e", 0, 0.5, 0.5], ["Ir", "1a", 0, 0, 0], ["Sb", "1c", 0.5, 0.5, 0], ["N", "1b", 0, 0, 0.5]], "relaxed_in": "r²SCAN+rVV10", "starting_structure": "a calculated one from the Alexandria database"}, "ground_state": {"method": "r²SCAN+rVV10", "program": "dft", "energy_above_hull_meV_per_atom": 76, "magnetic_order": "none"}, "notes_on_the_results": {"notes": ["A reflectance is a flat surface's at normal incidence, and the colour is that of its mirror reflection in daylight. They and ε are means over polarisations. The film is free-standing, and the sunlight is AM1.5G. The sphere is far smaller than the wavelength, and a value for a range is a mean over photon energy.", "The crystal is so anisotropic that the film is calculated from the whole tensor of ε, and not from its mean. The film's value is the daylight that passes through flat grains which are much wider than the wavelength, averaged over all their orientations, for unpolarised light that falls face on. A single crystal 10 nm thick would pass 40 to 55%, depending on its orientation. A film whose grains are far smaller than its thickness would pass 48%, by Bruggeman's effective medium. We haven't tested either model of the grains against a measured film, and grains of a size between them can give a value outside both.", "The free electrons' plasma energy is 4.95 eV (2.1 across c and 8.1 along c). The plasmon is given for light polarised along c, where the crystal conducts best. That polarisation's ε₁ first rises through zero at 4.34 eV, but with an ε₂ of 2.9 that is too damped to count as a plasmon. With such a loss a zero counts only if its width is under a fifth of its energy, and this one's width is 1.99 eV. The lowest zero that is sharp, or has little loss, is the plasmon at 12.12 eV.", "Up to 8 eV, the mean ε₂ of the transitions between bands has local peaks of 26 at 0.6 eV and 9.1 at 3.3 eV. For light polarised along c, the ε₂ of the transitions between bands is already over 1 at 0.3 eV, the lowest energy that is looked at, so no onset is given. A clear window, in which it stays under 1 just above the plasmon, is looked for only where the plasmon lies under 5 eV.", "At 633 nm, by axis, ε is 5.8 + 6.6i across c and −15 + 3.5i along c. Depending on the polarisation, it reflects 29% across c and 90% along c, a contrast of 61 points.", "Between 0.5 and 5 eV, a small sphere of it in water absorbs with its most prominent peak at 4.08 eV, where its cross-section for each volume is 58 μm² per μm³ and ε is −0.85 + 3.0i for the polarisation that absorbs most. The sphere's plasmon needs ε₁ near −3.5 and a small ε₂.", "From 2.27 eV to 2.83 eV the crystal is hyperbolic: ε₁ is negative for one polarisation and positive for another, and in both larger in size than ε₂. The loss matters least at 2.63 eV, where ε is 7.3 + 5.5i across c and −4.8 + 3.6i along c. Its lower end is set by the positive ε₁, and just beyond it ε is 5.7 + 5.7i across c. Its upper end is set by the negative ε₁, and just beyond it ε is −3.6 + 3.7i along c.", "Its free electrons move almost only along one direction. Such a metal often opens a gap by a Peierls distortion, which needs a larger cell or less symmetry than the relaxation allows."]}, "run_times": {"this_property": ["r²SCAN+rVV10 single point with independent-particle optics (5 atoms, 504 k-points, 252-point k-mesh for the optics, 80 bands, k·p interpolation between the k-points): 74 s on 4 vCPUs (Intel Xeon)."]}}